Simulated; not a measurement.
{"formula": "CaMgVF6", "space_group": "P-31c", "property": "magnetic ordering temperature, exchange couplings and magnons", "method": {"name": "r²SCAN+U (U = 1 eV on V) fit to collinear orders' energies, with a classical Monte Carlo", "program": "The DFT code and UppASD 6.0.2", "known_error": "On oxides and fluorides with a U it was mostly too low, and came within a quarter of the measured ordering temperature for 7 of 9 in our first test but only 1 of 11 in a second, where it gave 0.1 to 2 times the measured one, and it was far too high for a ferromagnetic iodide."}, "notes": ["These values belong to the calculated collinear order, which may well not be the real one, and another order would have others.", "The couplings are from the energies of collinear orders, with the relaxed crystal held. 10 runs were made, in cells of up to 36 atoms. The k-meshes have 24 to 48 points.", "The model leaves out anisotropy, which can hold a collinear order against a small gain.", "The Curie–Weiss temperature is much rougher than an ordering temperature, and can have the wrong sign where couplings compete.", "A coupling's neighbours are the number of such pairs that an atom of its first site has, on average.", "With the same couplings, quantum spins S would have mean-field and Curie–Weiss temperatures (S + 1)/S times as large as these classical ones.", "With a U the couplings and magnons may still be too strong. Classical spins order too low, which can hide that in the temperature.", "The remaining notes are on the crystal's structure and ground state.", "In our tests on five chlorides and bromides, the gap in r²SCAN with a U was up to 1.5 eV too narrow. We have tested no fluoride, whose gap may be several eV too narrow.", "r²SCAN+U can choose the wrong magnetic order, or give one to a crystal that really has none."], "caution": "Some of these results are doubtful; see the notes after them.", "values": {"curie_temperature_K": null, "mean_field_temperature_K": null, "curie_weiss_temperature_K": -0.99, "model_keeps_the_order": false, "magnon_bandwidth_meV": null, "mean_spins_with_what_they_induce_μB": {"V": 3.0}, "chief_couplings": [{"pair": "V–V", "distance_Å": 5.3, "neighbours": 6, "J_meV": -0.03}, {"pair": "V–V", "distance_Å": 5.71, "neighbours": 6, "J_meV": -0.01}, {"pair": "V–V", "distance_Å": 7.79, "neighbours": 6, "J_meV": 0.0}]}, "structure": {"cell": {"a": 5.296, "c": 9.635}, "sites": [["Ca", "2b", 0, 0, 0], ["Mg", "2c", "1/3", "2/3", 0.25], ["V", "2d", "2/3", "1/3", 0.25], ["F", "12i", 0.0139, 0.3563, 0.1379]], "relaxed_in": "r²SCAN+U (U = 1 eV on V)", "starting_structure": "a calculated one from the Alexandria database"}, "ground_state": {"method": "r²SCAN+U", "program": "dft", "energy_above_hull_meV_per_atom": 31, "magnetic_order": "ferromagnetic", "kind_of_order_is_decided_in_this_method": false}, "notes_on_the_results": {"notes": ["They are fitted to E = −Σ J e·e over pairs of unit vectors, so a positive J favours parallel spins. There are 3 couplings, out to 7.8 Å, which take in those of longer bonds. The fit misses the energies by 0.00 meV per spin, where those energies span 0.17 meV per spin. One of the orders lies 0.17 meV per spin below the calculated order.", "All of one atom's couplings add up to: V −0.26 meV.", "Cooled in UppASD, the model ends in a spiral with a period of about 7.1 Å, 0.18 meV per spin below this order. In that state the V–V pairs at 5.30 Å that are parallel in this order have a mean cosine of −0.47, and the V–V pairs at 5.71 Å that are parallel in this order have a mean cosine of −0.14.", "In a classical Monte Carlo (UppASD) the cooled state orders at 0.12 K, against 0.38 K in mean field. Since that state isn't the collinear order that was calculated, neither of its temperatures is given as a value.", "The remaining notes are on the crystal's structure and ground state.", "The magnetic order is undecided, since the lowest states are too close to rank with confidence.", "The gap depends on the order: in r²SCAN+U and on the same k-points, another state, with opposed spins and no net moment, has a gap that is 0.13 eV wider."]}, "run_times": {"this_property": ["r²SCAN+U single point, 2 runs (18 atoms, 48 k-points, spin-polarised): 14 to 20 s each on 4 vCPUs (AMD EPYC).", "r²SCAN+U single point, 8 runs (36 atoms, spin-polarised): from 10 s to 28 s (both of those: 24 k-points) on 16 vCPUs (AMD EPYC), summing to 2.1 min.", "UppASD, classical Heisenberg Monte Carlo temperature scan with the model's ground state (2 spins and 18 couplings per cell, supercells of some thousands of spins): 27 s on 16 vCPUs (AMD EPYC).", "Together these used 43 vCPU-minutes."]}}